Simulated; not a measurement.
{"property": "capture of carriers at a defect's level", "host": "monoclinic HfO₂", "formula": "HfO2", "space_group": "P2_1/c", "defect": "C on a site of O next to S on a site of O", "symbol": "C_O–S_O", "level": "(-1/-2)", "lies_on": "site 1 of O's 2 kinds (4 Hf at a mean 2.20 Å in the crystal) and site 2 of O's 2 kinds (3 Hf at a mean 2.08 Å in the crystal)", "method": "Every value is calculated by DFT, and not measured, in our plane-wave PAW DFT code. Each is under its method's name: the screened hybrid HSE06; DD-r²SCAN, which is r²SCAN with a share of 1/ε∞ = 0.22 of unscreened exact exchange; the middle-range hybrid HISS; or plain r²SCAN, whose gap is too narrow. The cell has 144 sites, on r²SCAN's lattice, with one mean-value k-point and smooth cutoffs centred on 510 eV (HSE06 and HISS) and 540 eV (DD-r²SCAN and r²SCAN). Each charge's start came from a search of many sites, shapes and spins in r²SCAN and HSE06, on an earlier build. HSE06 relaxed those starts. To find two states that a downhill path joins, one charge's structure is then given the other charge and relaxed. Each method relaxed both states at those spins, and followed each along the line through the minima, with closed shells kept unpolarised. Lower electronic states were searched for at both minima's structures, and not at the other points. The points take a looser SCF tolerance than the default, which moved a test's energy by under 0.2 meV. Where the carrier leaves its orbital on the defect, the difference of the two curves is extended as a straight line. Levels have Kumagai and Oba's correction (Phys. Rev. B 89, 195205), and count from that method's own band edges. The ions beyond the cell are added, as a second vibration that a point charge displaces, to the relaxation energies, Huang–Rhys factors, light, barriers and cross-sections. Cross-sections follow Alkauskas, Yan and Van de Walle (Phys. Rev. B 90, 075202), on each method's anharmonic curves. All take HSE06's electron–phonon coupling with the bands within 26 meV of the edge, uncorrected for the cell's charge, and a point charge's Sommerfeld factor at HSE06's harmonic mean mass. That analysis is by our own code. There is no spin–orbit coupling, dispersion term, vibrational entropy or narrowing of the gap by vibrations.", "lab_check": {"result": "This kind missed most of the marks that were set before it was compared with measurements. Only its levels passed. The figures are HSE06's, mostly for Si, Ge and GaN, and no gate oxide or silicon nitride was checked.", "levels": "Passed in HSE06 and DD-r²SCAN, and missed in the other two. 55 of 57 were found, and missed by 0.13 eV on average (10% of the gap), and by up to 0.67. DD-r²SCAN's missed by 0.13, HISS's by 0.18 and r²SCAN's by 0.28. Differences within a host missed by 0.14 eV, which is 90% of their mean size, though those over 0.2 eV had the right sign in 93% of pairs. The only three in oxides (Ga₂O₃ and ZnO) were all about 0.4 eV too shallow (34 to 71% of their depth). HSE06's gaps of GaN and AlN are 8% too narrow, and the other hybrids' 5 to 16% too wide. Oxides' gaps may be further off.", "relaxation_energies": "Missed. 20 were too large by 0.17 eV on average (53% of the measured mean), as an offset and not a factor, and the other hybrids' were larger still. In GaN about 0.07 eV of that comes from how the measured ones are defined. Changes within a host were good to 28%, and those over 0.1 eV had the right sign in 96% of pairs. Ten phonon energies were 37% too low, largely as they leave out the ions beyond the cell.", "light": "Missed. All 16 energies were too low, by 0.45 eV on average (17%; DD-r²SCAN's missed by 12% and HISS's by 11%) and by up to 1.3 in ZnO, though changes over 0.2 eV within a host all had the right sign. Ten widths in GaN were within 11% on average, but their order was unreliable.", "cross_sections": "Missed badly. 30 of 44 got a value. The 16 that release under three times their relaxation energy were off by a median factor of 10, and by up to 10⁵. The other 14 were off by a median factor of about 6,000, and by up to 10¹⁰ or more, nearly all too low, as were all 7 at attractive centres.", "barriers": "Missed. The cross-sections' own had a value for only 11, which missed by 0.02 eV on average, or as much as their size. Of the 16 classical barriers on the curves, 8 were under 0.1 eV, and the rest were 0.12 to 2.3 eV. So a high barrier or a small cross-section here doesn't show that the real capture is slow."}, "known_error": "A random sample, of 69 levels of 25 defects, was repeated in HSE06 in a cell about twice as large, at one k-point. In gaps over 2 eV the levels moved by 0.3% of the gap on average, the relaxation energies by 1.5% of their mean and the barriers by 5% of theirs. In narrower gaps those were 1.3%, 7% and 27%, the last mostly in a few cases. Cross-sections typically moved under twofold, but at worst by over 10⁵ (in Ge). By the later, fuller set of those repeats, about one in nine distances between the minima, and one in seven Huang–Rhys factors, moved by 10% or more. Searching 26 crossings in all coordinates changed their barriers by about 20% of their mean, and lowered 5 by over 0.1 eV. In a small cell, VASP's HSE06 repeated 172 sums of the two relaxation energies to 0.3% of their mean in the wider gaps, and to 0.5% in the narrower. In one more it ended in another electronic state, and was 55% higher. A barrier that rests on an extended curve is rough. Searching 61 defects again, with three times the random moves, found a lower state at 7 of their 183 stable charges (4%).", "definitions": "Q is the mass-weighted distance along the straight line from the higher charge's minimum (x = 0) to the lower's (x = 1). A charge's relaxation energy is its energy at the other's structure above its own minimum. Its phonon energy is from the cell's curvature along Q about that minimum, and its Huang–Rhys factor counts the phonons in its relaxation. A barrier on the curves is the least classical energy at which the two states meet, with the carrier at its band's edge. Tunnelling or a crossing off the line can make a real activation energy far lower, and a repulsive centre's field adds to it. Marcus's is (released − λ)²/4λ, for the mean relaxation energy λ, where the two are within twofold. A capture is inverted if it releases more than the final charge's relaxation energy. Light's energies are vertical ones, between the level and that band's edge. They're given where they lie in the gap and both charges keep the carrier on the defect, and don't show that it glows. A width is at half height, for a Gaussian. It takes one vibration along the line for all those in the cell, and so is narrower than they would give wherever soft and stiff ones both take part. A cross-section is for direct capture by many phonons alone, into one final structure, and is the coefficient over √(3kT/m), with the density-of-states mass. It leaves out capture through excited or hydrogen-like states, other vibrations, Auger capture and light, so a real one can be far larger. The carrier is taken to be in its band, though many oxides trap holes by themselves. A host's atom between the sites, with an empty site beside it, has sometimes just swung aside by about 1 Å, with its bonds whole. A small v is a vacancy.", "notes_with_values_in_HSE06_unless_they_name_another_method": ["In this host HSE06 traps a hole with no defect, about 0.11 eV from its band's edge. So a defect binds one only by as much as its level is deeper than that.", "Some of these results are doubtful; see the notes after them."], "band_gap_eV": {"HSE06": 5.72, "DD-r²SCAN": 6.58, "HISS": 6.58, "r²SCAN": 4.59}, "level_above_valence_band_eV": {"HSE06": 3.61, "DD-r²SCAN": 4.12, "HISS": 4.28, "r²SCAN": 2.84}, "distance_between_the_minima_u½Å": {"HSE06": 3.6, "DD-r²SCAN": 3.54, "HISS": 3.53, "r²SCAN": 3.48}, "longest_move_of_an_atom_Å": {"HSE06": 0.22, "DD-r²SCAN": 0.21, "HISS": 0.21, "r²SCAN": 0.2}, "part_of_each_relaxation_energy_from_ions_beyond_the_cell_eV": 0.28, "states": [{"charge": -1, "net_spin_μB": 1, "structure_in_HSE06": "One S lies 0.68 Å from a 3-fold site of O, with 4 Hf at 2.38 to 3.01 Å, 1 C at 2.40 Å and 6 O at 2.70 to 2.98 Å. One C lies on a 4-fold site of O, with 4 Hf at 2.17 to 2.25 Å, 1 S at 2.40 Å and 3 O at 2.70 to 2.77 Å. Those two atoms are 2.40 Å apart.", "relaxation_energy_eV": {"HSE06": 1.03, "DD-r²SCAN": 1.04, "HISS": 1.08, "r²SCAN": 0.96}, "phonon_energy_meV": {"HSE06": 22, "DD-r²SCAN": 23, "HISS": 23, "r²SCAN": 22}, "Huang_Rhys_factor": {"HSE06": 37.0, "DD-r²SCAN": 37.0, "HISS": 38.0, "r²SCAN": 34.0}}, {"charge": -2, "net_spin_μB": 0, "structure_in_HSE06": "One S lies 0.79 Å from a 3-fold site of O, with 4 Hf at 2.34 to 2.97 Å, 7 O at 2.67 to 2.99 Å and 1 C at 2.73 Å. One C lies on a 4-fold site of O, with 4 Hf at 2.09 to 2.19 Å and 1 O at 2.68 Å. Those two atoms are 2.73 Å apart. Only an atom's twelve nearest neighbours are counted, and others may be as near as the last.", "relaxation_energy_eV": {"HSE06": 1.12, "DD-r²SCAN": 1.12, "HISS": 1.15, "r²SCAN": 1.05}, "phonon_energy_meV": {"HSE06": 24, "DD-r²SCAN": 24, "HISS": 24, "r²SCAN": 23}, "Huang_Rhys_factor": {"HSE06": 39.0, "DD-r²SCAN": 38.0, "HISS": 39.0, "r²SCAN": 36.0}}], "electron_capture": {"reaction": "C_O–S_O(-1) + e⁻ → C_O–S_O(-2)", "centre": "repulsive", "energy_released_eV": {"HSE06": 2.11, "DD-r²SCAN": 2.46, "HISS": 2.29, "r²SCAN": 1.75}, "Marcus's_barrier_eV": {"HSE06": 0.25, "DD-r²SCAN": 0.44, "HISS": 0.31, "r²SCAN": 0.14}, "emitted_light_eV": {"HSE06": 0.98, "DD-r²SCAN": 1.34, "HISS": 1.15, "r²SCAN": 0.7}, "its_width_at_0_K_eV": {"HSE06": 0.49, "DD-r²SCAN": 0.49, "HISS": 0.5, "r²SCAN": 0.48}, "absorbed_light_that_frees_the_carrier_eV": {"HSE06": 3.14, "DD-r²SCAN": 3.51, "HISS": 3.37, "r²SCAN": 2.7}, "doubts_on_the_cross_section": "With the coupling at C_O–S_O(-1) instead, HSE06 gives 1.3e-20 cm².", "direct_multiphonon_cross_section_at_300_K_cm²": {"HSE06": 1.6e-19, "DD-r²SCAN": 1.9e-21, "HISS": 2.5e-20, "r²SCAN": 1.8e-18}, "its_range_among_the_hybrids_in_decades": 1.9, "in_HSE06": {"coupling_eV_per_u½Å": 0.01, "coupling_taken_at": "C_O–S_O(-2)", "Sommerfeld_factor_at_300_K": 0.009, "coefficient_at_300_K_cm³_per_s": 1.5e-12, "cross_section_cm²": {"150 K": 7.5e-21, "450 K": 9.8e-19}, "its_activation_energy_near_300_K_eV": 0.12}}, "hole_capture": {"reaction": "C_O–S_O(-2) + h⁺ → C_O–S_O(-1)", "centre": "attractive", "energy_released_eV": {"HSE06": 3.61, "DD-r²SCAN": 4.12, "HISS": 4.28, "r²SCAN": 2.84}, "barrier_rests_on_an_extended_curve_in": "HSE06, DD-r²SCAN and HISS", "barrier_on_the_curves_eV": {"DD-r²SCAN": "over 2.5", "HISS": "over 2.5"}, "Marcus's_barrier_eV": {"HSE06": 1.49, "DD-r²SCAN": 2.12, "HISS": 2.25, "r²SCAN": 0.84}, "emitted_light_eV": {"HSE06": 2.58, "DD-r²SCAN": 3.07, "HISS": 3.2, "r²SCAN": 1.88}, "its_width_at_0_K_eV": {"HSE06": 0.46, "DD-r²SCAN": 0.47, "HISS": 0.48, "r²SCAN": 0.45}, "absorbed_light_that_frees_the_carrier_eV": {"HSE06": 4.74, "DD-r²SCAN": 5.24, "HISS": 5.43, "r²SCAN": 3.89}, "doubts_on_the_cross_section": "In HSE06 the capture releases over three times its relaxation energy, where one vibration gives far too little, and other routes usually take over. An attractive centre often captures much faster through its hydrogen-like states.", "direct_multiphonon_cross_section_at_300_K_cm²": {"HSE06": "under 1e-24", "DD-r²SCAN": "under 1e-24", "HISS": "under 1e-24", "r²SCAN": 1.5e-22}, "in_HSE06": {"coupling_eV_per_u½Å": 0.021, "coupling_taken_at": "C_O–S_O(-1)", "Sommerfeld_factor_at_300_K": 30.0}}, "agreement_between_methods": {"the_level_lies": {"in the gap's upper half": "HSE06, DD-r²SCAN, HISS and r²SCAN"}, "the_lower_barrier_on_the_curves_is": {"the electron's": "HSE06, DD-r²SCAN, HISS and r²SCAN"}, "the_electron's_capture_is": {"inverted": "HSE06, DD-r²SCAN, HISS and r²SCAN"}, "the_hole's_capture_is": {"inverted": "HSE06, DD-r²SCAN, HISS and r²SCAN"}, "range_of_λ_among_the_hybrids_as_percent_of_its_mean": 3}, "atoms_in_HSE06": {"orbital_that_takes_the_carrier": "By Löwdin's projections at x = 0.5 and one k-point, which can make like atoms differ, it has 41% on C1 (mostly p), 17% on S1 (mostly p), 11% on Hf1 (mostly d) and 6% on Hf4 (mostly d), and 1% on the half of the atoms that is furthest from the defect.", "bonds_and_near_distances_that_change_most_Å_from_-1_to_-2": ["S1–C1 2.40 → 2.73", "Hf3–S1 3.014 → 3.157", "Hf6–S1 3.090 → 2.968", "Hf1–C1 2.171 → 2.087", "O6–Hf2 2.346 → 2.263", "Hf4–O5 2.263 → 2.341", "Hf5–S1 2.419 → 2.344"], "columns": "atom | place at x = 0, in Å from the defect's middle | move to x = 1, in Å | moments at x = 0 and 1, in μB | Bader charges likewise", "nearest_atoms": ["S1 | 0.90 -0.42 0.67 | 0.13 -0.04 0.17 | 0.20 0.00 | -1.04 -1.19", "C1 | -0.90 0.42 -0.67 | -0.13 0.04 -0.03 | 0.39 0.00 | -1.67 -1.95", "Hf1 | -1.67 1.87 -2.10 | -0.03 -0.01 -0.01 | 0.13 0.00 | 2.65 2.60", "Hf2 | 0.51 -0.77 -1.82 | -0.06 0.05 0.14 | 0.04 0.00 | 2.58 2.56", "Hf3 | -2.03 -1.10 0.46 | -0.02 0.05 -0.04 | 0.02 0.00 | 2.68 2.64", "Hf4 | -0.10 1.70 1.01 | -0.04 -0.09 -0.07 | 0.06 0.00 | 2.56 2.52", "Hf5 | 3.16 -1.26 0.47 | 0.04 0.00 0.01 | 0.05 0.00 | 2.67 2.65", "O1 | -0.61 3.10 -0.46 | 0.02 0.00 -0.02 | 0.00 0.00 | -1.40 -1.40", "O2 | 1.97 -2.87 1.11 | 0.05 -0.06 -0.01 | 0.01 0.00 | -1.35 -1.36", "O3 | -0.61 0.30 -3.40 | 0.00 0.01 0.00 | 0.01 0.00 | -1.40 -1.40", "O4 | -1.60 0.37 2.01 | -0.01 -0.01 -0.01 | 0.00 0.00 | -1.40 -1.40", "O5 | 0.68 1.02 3.02 | -0.04 0.03 0.06 | 0.00 0.00 | -1.36 -1.36", "O6 | -0.59 -2.43 -0.57 | 0.00 0.04 0.01 | 0.00 0.00 | -1.40 -1.41", "Hf6 | -0.34 -0.68 3.49 | 0.02 -0.01 -0.02 | 0.00 0.00 | 2.76 2.75"]}, "curves_in_HSE06": {"columns": "x | Q in u½Å | the cell's energy in eV above its own minimum, of C_O–S_O(-1) | of C_O–S_O(-2). Brackets mark a point that the curve leaves out, as one charge's electrons are changing their state there or before it, and a dash one that wasn't obtained.", "points": ["-1.87 | -6.72 | 2.365 | –", "-1.35 | -4.86 | 1.388 | (3.999)", "-0.88 | -3.18 | 0.600 | 2.842", "-0.43 | -1.55 | 0.142 | 1.693", "0.00 | 0.00 | 0.000 | 0.841", "0.25 | 0.90 | 0.047 | 0.476", "0.50 | 1.80 | 0.189 | 0.213", "0.75 | 2.70 | 0.423 | 0.054", "1.00 | 3.60 | 0.748 | 0.000", "1.40 | 5.05 | 1.465 | 0.143", "1.83 | 6.57 | 2.448 | 0.605", "2.25 | 8.10 | (3.653) | 1.405", "2.70 | 9.70 | – | 2.604"]}, "host_crystal": {"primitive_cell_Å": ["5.1136 0.0000 -0.0068", "0.0000 5.1816 0.0000", "-0.8647 0.0000 5.2237"], "supercell_matrix": [[-1, 2, -1], [1, 2, 1], [2, -1, -1]], "nearest_image_Å": 12.4, "means_over_directions_in_r²SCAN": {"optical_permittivity": 4.55, "static_permittivity": 17.6, "mean_longitudinal_optical_phonon_meV": 83}, "masses_of_one_band_and_valley_in_HSE06": {"electron": {"density_of_states": 1.6, "harmonic_mean": 1.3}, "hole": {"density_of_states": 3.1, "harmonic_mean": 2.7}}}, "notes_on_the_results": {"notes_with_values_in_HSE06_unless_they_name_another_method": ["C_O–S_O(-1) is never the lowest charge (a negative U), by at least 0.42 eV: 0 and -2 are equal at 3.85 eV from the valence band's edge.", "This C_O–S_O(-2) lies 0.18 eV above the lowest that was found at that charge, and so is metastable. The level between the two charges' lowest states is at 3.43 eV from the valence band's edge."]}, "run_times": ["HSE06 relaxation and search for lower electronic states in our DFT code, 4 runs (144 atoms): 32 to 47 s each on one H100.", "HSE06 in our DFT code: both charges' relaxations, the points of both curves, and the searches for lower electronic states (144 atoms): 267 s on one H100.", "HSE06 relaxation of the perfect supercell, and band edges in the primitive cell, in our DFT code (144 atoms): 19 s on one H200.", "HSE06 electron–phonon couplings with the band edges in our DFT code (144 atoms): 157 s on one H100.", "DD-r²SCAN in our DFT code: both charges' relaxations, the points of both curves, and the searches for lower electronic states (144 atoms): 297 s on one H100.", "DD-r²SCAN relaxation of the perfect supercell, and band edges in the primitive cell, in our DFT code (144 atoms): 17 s on one H200.", "HISS in our DFT code: both charges' relaxations, the points of both curves, and the searches for lower electronic states (144 atoms): 373 s on one H100.", "HISS relaxation of the perfect supercell, and band edges in the primitive cell, in our DFT code (144 atoms): 49 s on one H200.", "r²SCAN in our DFT code: both charges' relaxations, the points of both curves, and the searches for lower electronic states (144 atoms): 1,335 s on 32 vCPUs (AMD EPYC 9755).", "r²SCAN relaxation of the perfect supercell, and band edges in the primitive cell, in our DFT code (144 atoms): 20 s on 32 vCPUs (AMD EPYC)."]}